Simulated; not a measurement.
{"formula": "Sr3Pd2Ge4", "space_group": "C2/m", "property": "optical response and colour of a metal", "method": {"name": "r²SCAN", "program": "dft", "known_error": "In our tests on 21 metals, its reflectance near 633 nm missed the measured one by 4 percentage points in the median, but by 19 to 28 in copper, TiN and AuAl₂, and in an earlier test by 38 in VN."}, "notes": ["The spectrum is that of independent particles, without local fields or spin–orbit coupling. The free electrons' damping isn't calculated, but taken as 0.1 eV. The transitions between bands are smeared by 0.1 eV, and their lifetimes, which would smooth peaks and dips, are left out.", "A reflectance is a flat surface's at normal incidence, and the colour is that of its mirror reflection in daylight. They and ε are means over polarisations. The film is free-standing and has that mean ε, and the sunlight is AM1.5G. The sphere is far smaller than the wavelength, and a value for a range is a mean over photon energy. The dip is the lowest clear local minimum from 390 to 750 nm, and its place is only rough.", "The lowest plasmon is taken as the first energy at which ε₁ rises through zero with an ε₂ under 2, or under 5 if that zero is sharp. The strongest peak of energy loss can lie far higher. Over 8 eV ε₁ often grazes zero, so the plasmon can be many eV wide, and another zero could have counted. Its energy hasn't been tested against measurement."], "values": {"unscreened_plasma_energy_of_free_electrons_eV": 3.67, "least_unscreened_plasma_energy_over_polarisations_eV": 1.17, "polarisation_of_plasmon_and_onset": "in the direction in which the crystal conducts best", "lowest_plasmon_eV": 12.62, "interband_onset_eV": null, "reflectance_percent": {"450 nm": 41, "550 nm": 46, "633 nm": 40, "650 nm": 40}, "permittivity_at_633_nm": {"ε1": 4.0, "ε2": 11}, "dip_in_reflectance": {"wavelength_nm": 650, "reflectance_percent": 40}, "interband_ε2": {"0.5 eV": 42, "0.75 eV": 19, "1 eV": 9.2, "1.25 eV": 10, "1.5 eV": 11, "2 eV": 11, "3 eV": 10, "5 eV": 5.2}, "colour_CIELAB": {"L*": 72, "a*": -4, "b*": 2, "C*": 5}, "sunlight_absorbed_by_an_opaque_piece_percent": 52, "daylight_through_a_10_nm_film_percent": 37, "width_of_hyperbolic_range_eV": 0.64, "absorption_of_a_small_sphere_in_water_um2_per_um3": {"400 to 700 nm": 17, "700 to 1350 nm": 7.3}, "mean_interband_ε2_from_800_to_2500_nm": 15}, "structure": {"cell": {"a": 12.093, "b": 4.137, "c": 8.94, "beta": 97.69}, "sites": [["Sr", "2a", 0, 0, 0], ["Sr", "4i", 0.3306, 0, 0.3343], ["Pd", "4i", 0.3913, 0, 0.7221], ["Ge", "4i", 0.0524, 0, 0.389], ["Ge", "4i", 0.2813, 0, 0.9372]], "relaxed_in": "r²SCAN", "starting_structure": "a calculated one from the Alexandria database"}, "ground_state": {"method": "r²SCAN", "program": "dft", "energy_above_hull_meV_per_atom": 16, "magnetic_order": "none"}, "notes_on_the_results": {"notes": ["The free electrons' plasma energy is 3.67 eV (5.0 along b, 3.8 at 31° from c and 1.2 at 38° from a). The plasmon is given for light polarised in the direction in which the crystal conducts best. That polarisation's ε₁ first rises through zero at 1.47 eV, but with an ε₂ of 15 that is too damped to count as a plasmon. The lowest zero that is sharp, or has little loss, is the plasmon at 12.62 eV.", "Up to 8 eV, the mean ε₂ of the transitions between bands has a local peak of 13 at 2.2 eV. For light polarised in the direction in which the crystal conducts best, the ε₂ of the transitions between bands is already over 1 at 0.3 eV, the lowest energy that is looked at, so no onset is given. A clear window, in which it stays under 1 just above the plasmon, is looked for only where the plasmon lies under 5 eV.", "At 633 nm, by axis, ε is 0.80 + 14i along b, 2.3 + 14i at 26° from c and 8.8 + 5.2i at 34° from a. Depending on the polarisation, the reflectance runs from 29 to 46%, a contrast of 17 points.", "The absorption of a small sphere of it in water has no strong, clear peak between 0.5 and 5 eV, but rises to 76 μm² per μm³ by 5 eV. The sphere's plasmon needs ε₁ near −3.5 and a small ε₂.", "From 0.46 eV to 1.10 eV the crystal is hyperbolic: ε₁ is negative for one polarisation and positive for another, and in both larger in size than ε₂. The loss matters least at 0.84 eV, where ε is −35 + 17i along b and 9.0 + 2.6i at 41° from a. Its lower end is set by the positive ε₁, and just beyond it ε is 4.4 + 4.5i at 37° from a. Its upper end is set by the negative ε₁, and just beyond it ε is −11 + 12i along b."]}, "run_times": {"this_property": ["r²SCAN single point with independent-particle optics (9 atoms, 324 k-points, 150 bands, k·p interpolation between the k-points): 53 s on 16 vCPUs (AMD EPYC)."]}}